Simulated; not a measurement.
{"formula": "NaNb2WO8", "space_group": "P-1", "property": "effective masses", "method": {"name": "r²SCAN+U without spin–orbit coupling or phonons, as the bare bands' conductivity masses, averaged over each edge's carriers at 300 K", "program": "The DFT code and BoltzTraP2 26.3.1", "known_error": "We have no test on magnets, whose masses depend strongly on the functional and the U."}, "notes": ["A carrier's mass is the harmonic mean over directions.", "The distance to the next band is the least at one k-point, among the states within 0.1 eV of the edge.", "Spin–orbit coupling on its heavy atoms can change the masses markedly.", "The moments are held in their order, which a real crystal may have lost at 300 K. Another order, even of nearly the same energy, can halve or double a heavy mass.", "These masses can depend strongly on the U, and with the same U two codes differed by a quarter in one of our tests. Real carriers in such a crystal may hop as small polarons, which are left out.", "The remaining notes are on the crystal's structure and ground state.", "The crystal's structure is within 0.1 Å of space group C2/m.", "The gap in r²SCAN+U may be too narrow, but a U on Mo or W can also open a gap in a crystal that is really a metal.", "The magnetic orders were compared without spin–orbit coupling, which is strong on W, and can change which is lowest.", "r²SCAN+U can choose the wrong magnetic order, or give one to a crystal that really has none.", "A U can give moments to a compound with one d electron that really has none, as it does the metal SrVO₃, and VO₂, whose ions really pair.", "With a U, an order of the d orbitals can distort a crystal far more than it really does."], "structure": {"cell": {"a": 4.764, "b": 4.769, "c": 6.291, "alpha": 90.47, "beta": 90.52, "gamma": 91.74}, "sites": [["Na", "1a", 0, 0, 0], ["Nb", "2i", 0.4853, 0.5292, 0.7573], ["W", "1b", 0, 0, 0.5], ["O", "2i", 0.2061, 0.2055, 0.7096], ["O", "2i", 0.2143, 0.2082, 0.2807], ["O", "2i", 0.298, 0.6978, 0.5025], ["O", "2i", 0.3223, 0.6809, 0.0015]], "relaxed_in": "r²SCAN+U (U = 3 eV on W)", "starting_structure": "a calculated one from the Alexandria database"}, "values": {"electron_mass_mₑ": 1.0, "electron_masses_by_direction_mₑ": {"at 15° from [110]": 0.59, "at 13° from c": 1.1, "at 11° from [1−10]": 3.8}, "electron_density_of_states_mass_mₑ": 1.3, "effective_density_of_conduction_states_at_300_K_per_cm3": 3.9e+19, "distance_to_the_next_conduction_band_of_its_spin_eV": 0.32, "hole_mass_mₑ": 2.5, "hole_masses_by_direction_mₑ": {"at 7° from [11−1]": 1.0, "at 21° from [1−11]": 6.9, "at 19° from [011]": 12}, "hole_density_of_states_mass_mₑ": 5.3, "effective_density_of_valence_states_at_300_K_per_cm3": 3e+20, "distance_to_the_next_valence_band_of_its_spin_eV": 1.6}, "ground_state": {"method": "r²SCAN+U", "program": "dft", "energy_above_hull_meV_per_atom": 59, "magnetic_order": "antiferromagnetic"}, "notes_on_the_results": {"notes": ["The magnetic cell is twice as large as the crystal's primitive cell. That folds the bands, so the next band can be the same one, brought from another wavevector.", "The remaining notes are on the crystal's structure and ground state.", "The crystal's relaxation began in space group C2/m with 12 atoms in the primitive cell, and didn't keep that symmetry."]}, "run_times": {"this_property": ["r²SCAN+U single point with band energies, 6 runs (24 atoms, 384 k-points, spin-polarised): from 40 s (bands at 1 k-point) to 4.1 min (bands at 320 k-points) on 16 vCPUs, summing to 14 min.", "BoltzTraP2, band interpolation and Boltzmann transport (24 atoms, 8 bands, 630 irreducible k-points): 15 s on 4 vCPUs (AMD EPYC).", "Together these used 3.8 vCPU-hours."]}}